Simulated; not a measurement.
{"formula": "BaTe", "space_group": "Fm-3m", "property": "relaxed structure and ground state", "method": {"name": "r²SCAN", "program": "dft", "spin_orbit_shift_from": {"band gap": "r²SCAN+SOC", "formation energy": "r²SCAN+SOC"}, "in_general": "The crystal is relaxed with density functional theory in a plane-wave PAW code, using r²SCAN, a meta-GGA functional, with spin. DFT starts from a learned potential's guess (PET-MAD or PET-OMat) where that lies near the starting structure, and from the starting structure too where the guess goes far. A few collinear magnetic orders are tried wherever a moment survives, and the relaxation keeps the starting symmetry unless such an order lowers it. All this is at 0 K, for perfectly ordered crystals, without zero-point energy, spin–orbit coupling, a Hubbard U or long-range dispersion forces."}, "values": {"volume_Å3_per_atom": 44.04, "density_g_per_cm3": 4.99, "formation_energy_eV_per_atom": -2.121, "cohesive_energy_eV_per_atom": 4.27, "band_gap_eV": 2.0, "least_direct_gap_eV": 2.36, "formation_energy_with_spin_orbit_eV_per_atom": -2.115, "band_gap_with_spin_orbit_eV": 1.74, "magnetic_order": "none"}, "structure": {"cell": {"a": 7.063}, "sites": [["Ba", "4a", 0, 0, 0], ["Te", "4b", 0.5, 0.5, 0.5]], "relaxed_in": "r²SCAN", "starting_structure": "a measured one from the Crystallography Open Database", "before_relaxation": {"space_group": "Fm-3m", "cell": {"a": 6.986}, "sites": [["Ba", "4a", 0, 0, 0], ["Te", "4b", 0.5, 0.5, 0.5]]}}, "measured": ["Measured at an unlisted temperature: a = 6.986 Å (Wyckoff, Crystal Structures, volume 1, 1963; COD 9008602). The relaxed volume is 3.3% larger."], "notes_on_the_results": {"notes": ["Relaxed BaTe: space group Fm-3m, 2 atoms in the primitive cell, 44.04 Å³ per atom, 4.99 g/cm³", "Neighbours: Ba has 6 Te at 3.53 Å [BaTe₆ octahedron]. Te has 6 Ba at 3.53 Å.", "Formation energy: −2.121 eV per atom, from bcc Ba (space group Im-3m) and trigonal Te (space group P3_121).", "Magnetism: no moments survive from a start with parallel spins.", "Band gap (r²SCAN): 2.00 eV, indirect, from Γ to X. The least direct gap is 2.36 eV, at X.", "Band gap in r²SCAN, with spin–orbit coupling: 1.74 eV, against 2.00 eV without it. With it the least direct gap is 2.10 eV.", "In r²SCAN the coupling raises the formation energy by 0.006 eV per atom, to −2.115."]}, "run_times": {"this_calculation": ["r²SCAN single point, 2 runs (2 atoms): 1 s (4×4×4 k-mesh) and 2 s (5×5×5 k-mesh, spin-polarised) on 4 vCPUs (AMD EPYC).", "r²SCAN relaxation, 2 runs (2 atoms): 2 s (5×5×5 k-mesh, 4 steps) and 3 s (432 k-points, 3 steps) on 4 vCPUs (AMD EPYC).", "r²SCAN single point with band energies, 3 runs (2 atoms, 5×5×5 k-mesh): from 1 s (bands at 47 k-points) to 1 s (bands at 6 k-points) on 4 vCPUs (AMD EPYC), summing to 3 s.", "r²SCAN+SOC single point with band energies, 2 runs (2 atoms, 4×4×4 k-mesh): 3 s (bands at 8 k-points) and 6 s (with a search for the band edges over many further k-points) on 4 vCPUs (AMD EPYC).", "Together these used 80 vCPU-seconds."]}}